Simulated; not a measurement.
{"formula": "Y3ScO6", "space_group": "R-3", "property": "doping limits", "method": {"name": "r²SCAN supercells of the charged native defects, at one k-point, corrected for their size, and set against HSE06's band edges, with the energies of some that come near setting a limit from a larger supercell of 180 atoms", "program": "VASP 6.6.1, with our DFT code for the band edges and the permittivity, and pydefect 0.10.1 for the correction", "known_error": "Where two crystals' limits differed by 0.75 eV or more, the one with the lower value had reached the higher measured carrier density in 26 of 26 p-type pairs, mostly against three oxides, and 36 of 47 n-type ones, and in wide gaps the limits can be too hopeful by 0.7 eV or more."}, "notes": ["The limits are from vacancies of Y, Sc and O; interstitial Y, Sc and O; the antisites O on Y, O on Sc, Y on O and Sc on O. Net charges are in brackets, with any spin. With its electrons paired, each is taken at its usual charges, or, if it has none, at growing charges of both signs, up to one that is too great for it, and beyond 4 only as far as its ions' full charges lead. Unpaired electrons are tried where one of those states has a level for them. A listed state needn't be the defect's stable one anywhere in the gap, and at a high charge may include carriers that the host traps beside it. The supercell has 80 atoms, and its images lie 11.0 Å apart. There, at one mean-value k-point, away from Γ, VASP relaxed 123 defect structures with PBEsol, and then, with r²SCAN, each defect's best at each charge that it held. A relaxation stops, often at its first step in the second functional, once it is predicted to gain under 4 meV more in the first or 8 meV in the second, and that gain is counted. One that runs out of steps may have up to 50 meV left. The size correction (after Kumagai and Oba) uses a static permittivity of 12.2 to 13.6 by axis.", "A limit is the Fermi level at which the first of these native defects costs nothing, and says nothing of whether a dopant dissolves or is shallow.", "The remaining notes are on the crystal's structure and ground state.", "The gap in r²SCAN is typically 20 to 30% too narrow, by our tests."], "values": {"host_band_gap_eV": 6.22, "p_type_limit_above_valence_band_eV": 0.77, "n_type_limit_below_conduction_band_eV": null, "growth_for_these_limits": "the best for each doping"}, "structure": {"cell": {"a": 9.444, "c": 10.956}, "sites": [["Y", "18f", 0.0412, 0.267, 0.2058], ["Sc", "3a", 0, 0, 0], ["Sc", "3b", 0, 0, 0.5], ["O", "18f", 0.0278, 0.1856, 0.8797], ["O", "18f", 0.0274, 0.2092, 0.4033]], "relaxed_in": "r²SCAN", "starting_structure": "a calculated one from the Materials Cloud three-dimensional crystals database, as copied in the data set Massive Atomic Diversity"}, "ground_state": {"method": "r²SCAN", "program": "our DFT code", "energy_above_hull_meV_per_atom": 0, "magnetic_order": "none"}, "notes_on_the_results": {"notes": ["Aligned by the mean electrostatic potential, HSE06's valence-band top lies 0.74 eV below r²SCAN's, and its conduction-band bottom 0.29 eV above r²SCAN's, whose gap is 5.19 eV with the supercell's settings. The chemical potentials are bounded by the crystal's competing phases, calculated in our DFT code with r²SCAN at 0 K, and by O₂ at 1000 K and 1 bar, with free energies from CODATA and the NIST-JANAF tables. Any lower form of its own formula is ignored.", "With r²SCAN, VASP also relaxed the defects that come within 0.2 eV of setting the p-type limit in a larger supercell, of 180 atoms whose images lie 14.5 Å apart, and corrected them likewise. That changed their energies by +0.03 eV for interstitial Sc (3+) and −0.06 eV for the O vacancy (2+). The results include those changes, while the structures and the other defects' energies are the first cell's. The first cell alone gave a p-type limit of 0.78 eV. In our tests, doubling the cell once more moved such defects' pinning levels by 0.03 eV on average, either way, and by 0.16 at most.", "p-type limit: 0.77 eV, counted from the valence-band top into the gap. With the Fermi level there, interstitial Sc (3+) costs nothing. This is in the growth that favours p-type doping most, with chemical potentials, counted from the elements at 0 K, of −8.03 eV for Y, −8.04 eV for Sc and −1.10 eV for O, in equilibrium with O₂ gas at 1000 K and 1 bar and solid Y₂O₃ from the Materials Project.", "In that growth, with the Fermi level at the valence-band top, the formation energies, in the order in which the donors would pin it, are −2.31 eV for interstitial Sc (3+), −1.52 eV for the O vacancy (2+), −2.20 eV for Sc on O (5+), −1.21 eV for interstitial Y (3+), −0.33 eV for Y on O (5+), 0.46 eV for Sc on O (4+, spin 1/2), 1.78 eV for Y on O (4+, spin 1/2), 1.75 eV for interstitial Sc (2+, spin 1/2), 2.67 eV for interstitial Y (2+, spin 1/2), 4.11 eV for Sc on O (3+), 4.92 eV for Y on O (3+), 1.64 eV for the O vacancy (+, spin 1/2), 5.60 eV for O on Sc (2+, spin 3/2), 7.44 eV for Sc on O (2+, spin 1/2), 9.15 eV for Y on O (2+, spin 1/2), 5.80 eV for O on Y (+, spin 1), 6.36 eV for O on Sc (+, spin 1), 12.01 eV for Sc on O (+) and 13.75 eV for Y on O (+, spin 1). Interstitial Sc (3+) has 6 O at 2.05 to 2.18 Å.", "n-type limit: not settled, since the whole cell rearranged around one form of O on Sc (5−), which might pin first. The structures that did settle put it at 0.14 eV or more, counted from the conduction-band bottom into the gap. With the Fermi level at that value, interstitial O (2−) costs nothing. This is with chemical potentials, counted from the elements at 0 K, of 0.00 eV for Y, 0.00 eV for Sc and −6.45 eV for O, in equilibrium with elemental Sc and elemental Y.", "In that growth, with the Fermi level at the conduction-band bottom, the formation energies, in the order in which the acceptors would pin it, are −0.29 eV for interstitial O (2−), 0.53 eV for the Y vacancy (3−), 0.97 eV for the Sc vacancy (3−), 2.34 eV for O on Y (5−), 3.03 eV for O on Sc (5−), 4.66 eV for Sc on O (4−, spin 1/2), 5.25 eV for O on Y (4−, spin 1/2), 4.00 eV for Sc on O (3−, spin 1), 5.73 eV for O on Sc (4−, spin 1/2), 4.30 eV for Y on O (3−, spin 1), 3.47 eV for Sc on O (2−, spin 3/2), 4.64 eV for Y on O (2−, spin 3/2), 4.99 eV for the Y vacancy (2−, spin 1/2), 7.75 eV for O on Y (3−), 7.98 eV for O on Sc (3−), 5.49 eV for the Sc vacancy (2−, spin 1/2), 3.95 eV for interstitial O (−, spin 1/2), 3.98 eV for Sc on O (−), 5.17 eV for Y on O (−, spin 1), 11.62 eV for O on Y (2−, spin 1/2), 11.84 eV for O on Sc (2−, spin 1/2), 15.65 eV for O on Y (−) and 16.15 eV for O on Sc (−). Where a defect costs more at a greater charge, by these energies it never takes that charge with the Fermi level in the gap. Interstitial O (2−) has 1 Sc at 2.06 Å and 3 Y at 2.26 Å.", "HSE06 often falls short in a gap this wide. DD-RSH-CAM, a hybrid whose exact exchange follows the crystal's screening in r²SCAN, puts the band edges 7.6 eV apart, by our DFT code and without spin–orbit coupling. In oxides that is often 0.5 eV or more too wide. With its edges in place of HSE06's, the same defects would give a p-type limit of 1.75 eV. In our tests on four oxides and nitrides, published n-type limits lay within about 0.2 eV of DD-RSH-CAM's, and three p-type ones between the two hybrids'.", "O on Y (3+), O on Y (2+), O on Sc (3+) and Sc on O (6+) are left out, since each doesn't hold that charge here, and takes electrons from the valence band or from distant atoms. Y on O (4−) is left out, since it doesn't hold that charge here, and gives electrons to the conduction band or to distant atoms. Whether a defect holds a charge was tested only in PBEsol or r²SCAN, so a state that is left out might be held with the Fermi level between r²SCAN's band edge and HSE06's. A hole or an electron in a wide orbital that is made of a band's own states is taken to move with that band's edge from r²SCAN to HSE06. The formation energies above include that change, which is 0.29 eV for Sc on O (4−, spin 1/2)."]}, "run_times": {"this_property": ["Our DFT code, r²SCAN single point (20 atoms, 54 k-points): 10 s on 4 vCPUs (Intel Xeon 6975P-C).", "Our DFT code, HSE06 single point with band energies (20 atoms, 3×3×3 k-mesh, bands at 6 k-points): 87 s on 16 vCPUs (AMD EPYC).", "Our DFT code, r²SCAN single point with band energies (20 atoms, 81 k-points, bands at 4 k-points): 8 s on 4 vCPUs (AMD EPYC 9R45).", "Our DFT code, r²SCAN DFPT Γ-point phonons, permittivity and Born charges with their ground state (20 atoms, 54 k-points, further k-points of its own for the field's response): 1.7 min on 16 vCPUs (Intel Xeon).", "pydefect, finite-size charge corrections, 179 runs: 2 to 5 s each on 4 vCPUs, summing to 7.5 min.", "Our DFT code, r²SCAN DFPT permittivity and Born charges with their ground state (20 atoms, 54 k-points, further k-points of its own for the field's response): 11 s on 16 vCPUs (AMD EPYC).", "Our DFT code, RPA@r²SCAN dielectric matrix at one q-point with its ground state (20 atoms, 4 k-points, 1,177 empty bands, 150 eV screening cutoff): 27 s on 16 vCPUs (AMD EPYC).", "Our DFT code, DD-RSH-CAM single point (20 atoms, 3×3×3 k-mesh): 38 s on 16 vCPUs (AMD EPYC).", "Our DFT code, DD-RSH-CAM's screened stand-in single point with band energies (20 atoms, 3×3×3 k-mesh, bands at 6 k-points): 99 s on 16 vCPUs (AMD EPYC).", "Its runs, timed or not, include those on the perfect crystal, and any on an element, but not those behind its hull of competing phases."]}}